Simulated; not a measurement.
{"formula": "Rb4InBr5", "space_group": "I4", "property": "band gap", "method": {"name": "HSE06, without phonons or spin–orbit coupling, but for the values that name the coupling", "program": "dft", "known_error": "In our tests on 31 oxides and halides of Zn, Cd, Ga, In, Ge, Sn or Sb, HSE06's gap was nearly always narrower than the measured one, by 0.55 eV on average."}, "notes": ["Coordinates of k are in the reciprocal axes of the conventional cell."], "structure": {"cell": {"a": 10.68, "c": 6.83}, "sites": [["Rb", "8c", 0.0985, 0.2966, 0], ["In", "2a", 0, 0, 0.5304], ["Br", "2a", 0, 0, 0.1018], ["Br", "8c", 0.0969, 0.2956, 0.4995]], "relaxed_in": "r²SCAN+rVV10", "starting_structure": "a calculated one from the Alexandria database"}, "values": {"band_gap_eV": 3.9, "gap_type": "indirect, but nearly direct", "valence_top_at": "zone-boundary point k = (0.5, 0.5, 0.5)", "conduction_bottom_at": "zone-boundary point k = (0.5, 0, 0.5)", "least_direct_gap_eV": 3.92, "least_direct_gap_at": "zone-boundary point k = (0.5, 0, 0.5)", "band_gap_with_spin_orbit_eV": 3.85}, "ground_state": {"method": "r²SCAN+rVV10", "program": "dft", "energy_above_hull_meV_per_atom": 21, "band_gap_eV": 3.44, "magnetic_order": "none"}, "notes_on_the_results": {"notes": ["At their nearest, the two edges' k-points lie 0.29 Å⁻¹ apart.", "The gap with spin–orbit coupling is HSE06's, less the 0.05 eV that the coupling takes from the gap in r²SCAN on this structure."]}, "run_times": {"this_property": ["HSE06 single point with band energies (10 atoms, 3×3×3 k-mesh, bands at 3 k-points): 19 s on 16 vCPUs (Intel Xeon).", "r²SCAN single point, 2 runs (10 atoms): 9 s (32 k-points) and 21 s (96 k-points) on 4 vCPUs (Intel Xeon).", "r²SCAN single point with band energies, 2 runs (10 atoms, 32 k-points): 28 s (bands at 37 k-points) and 37 s (bands at 43 k-points) on 4 vCPUs (Intel Xeon).", "r²SCAN+SOC single point with band energies (10 atoms, 32 k-points, with a search for the band edges over many further k-points): 37 s on 16 vCPUs (AMD EPYC).", "Together these used 21 vCPU-minutes.", "Of these, the runs added for a study of the band edges with spin–orbit coupling (methods run: r²SCAN, r²SCAN+SOC) used 16 vCPU-minutes.", "A calculation may also rest on runs that weren't added for it."]}}